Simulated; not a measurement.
{"formula": "Ba3SiO", "space_group": "Pnma", "property": "Seebeck coefficient against doping and temperature", "of": {"carriers": "holes"}, "method": {"name": "Boltzmann equation at a constant relaxation time, on r²SCAN's bands with spin–orbit coupling and without rVV10", "program": "The DFT code and BoltzTraP2 26.3.1", "known_error": "In our tests on 18 doped crystals with gaps under 1 eV in r²SCAN, it missed 76 measured coefficients by 24 μV/K in the median, and nine in ten by under 100. Our checks add no k-points between the lines that a note describes, so a value can occasionally be off by several times what they show, above all where many bands cross near an edge, as in a supercell."}, "notes": ["The undoped values hang on the gap, and the coefficient above all on the assumption that electrons and holes have the same relaxation time. At 300 K they hold only for a perfect crystal, since a real one's defects can outnumber so few carriers.", "Each mass is that of one parabolic band with as many holes and the same conductivity or Seebeck coefficient. Those are of the holes alone, and count the undoped crystal's own among them.", "The values without an axis are for grains of all orientations side by side.", "While one sign of carrier conducts, the coefficient depends on how the relaxation time changes with energy, and not on its length. The second set of values has scattering in proportion to the density of states, which in doped crystals missed measurements by more, nearly always falling short, and sometimes had the wrong sign.", "The highest power factor is sought among the dopings of 10¹⁷ to 10²¹ per cm³ that give the coefficient the carriers' own sign, and leave the Fermi level within 0.5 eV of the gap.", "Doping only moves the Fermi level in the static crystal's bands, which is crude at 10²¹ per cm³. Phonon drag and polarons are left out, and whether the crystal can be so doped or so heated isn't calculated."], "caution": "Some of these results are doubtful; see the notes after them.", "values": {"net_doping_per_cm3": [1e+18, 1e+19, 1e+20, 1e+21], "seebeck_coefficient_microvolt_per_K": {"300 K": [580, 383, 196, 63], "600 K": [145, 449, 283, 113], "900 K": [1, 142, 316, 148]}, "seebeck_coefficient_with_scattering_by_density_of_states_microvolt_per_K": {"300 K": [540, 343, 155, 21], "600 K": [-256, 287, 224, 54], "900 K": [-200, -145, 206, 86]}, "seebeck_coefficient_by_axis_microvolt_per_K": {"a": {"300 K": [589, 392, 204, 64], "600 K": [120, 455, 291, 120], "900 K": [-40, 108, 324, 158]}, "b": {"300 K": [578, 381, 196, 60], "600 K": [null, 430, 280, 107], "900 K": [-63, 69, 305, 141]}, "c": {"300 K": [577, 379, 191, 64], "600 K": [344, 460, 280, 112], "900 K": [132, 256, 320, 146]}}, "conductivity_over_relaxation_time_1e18_per_ohm_m_s": {"300 K": [0.033, 0.33, 3.3, 33], "600 K": [0.11, 0.34, 3.2, 30], "900 K": [0.77, 0.8, 3.0, 26]}, "conductivity_over_relaxation_time_by_axis_1e18_per_ohm_m_s": {"a": {"300 K": [0.026, 0.26, 2.7, 29], "600 K": [0.091, 0.28, 2.7, 26], "900 K": [0.73, 0.74, 2.6, 24]}, "b": {"300 K": [0.032, 0.32, 3.1, 31], "600 K": [0.13, 0.33, 3.1, 28], "900 K": [0.9, 0.87, 2.8, 23]}, "c": {"300 K": [0.042, 0.42, 4.1, 38], "600 K": [0.097, 0.4, 3.9, 35], "900 K": [0.67, 0.78, 3.5, 30]}}, "undoped_seebeck_coefficient_microvolt_per_K": {"300 K": null, "600 K": -35, "900 K": -15}, "undoped_seebeck_coefficient_with_scattering_by_density_of_states_microvolt_per_K": {"300 K": -651, "600 K": -315, "900 K": -204}, "undoped_seebeck_coefficient_by_axis_microvolt_per_K": {"a": {"300 K": null, "600 K": null, "900 K": -57}, "b": {"300 K": -398, "600 K": -151, "900 K": -77}, "c": {"300 K": 324, "600 K": 192, "900 K": 116}}, "undoped_conductivity_over_relaxation_time_1e18_per_ohm_m_s": {"300 K": 0.0006, "600 K": 0.11, "900 K": 0.77}, "undoped_conductivity_over_relaxation_time_by_axis_1e18_per_ohm_m_s": {"a": {"300 K": 0.00047, "600 K": 0.093, "900 K": 0.74}, "b": {"300 K": 0.00089, "600 K": 0.14, "900 K": 0.91}, "c": {"300 K": 0.00043, "600 K": 0.083, "900 K": 0.66}}, "undoped_carriers_of_each_sign_per_cm3": {"300 K": 6600000000000000.0, "600 K": 1.3e+18, "900 K": 1.1e+19}, "fermi_level_below_the_valence_band_top_eV": {"300 K": [-0.11, -0.05, 0.02, 0.17], "600 K": [-0.24, -0.16, -0.03, 0.15], "900 K": [-0.28, -0.25, -0.11, 0.11]}, "conductivity_mass_in_electron_masses": {"300 K": [0.84, 0.85, 0.85, 0.86], "600 K": [0.87, 0.87, 0.88, 0.95], "900 K": [0.97, 0.97, 0.98, 1.1]}, "seebeck_mass_in_electron_masses": {"300 K": [2.0, 2.0, 2.0, 2.1], "600 K": [2.1, 2.1, 2.1, 2.1], "900 K": [null, 2.0, 2.0, 2.0]}, "highest_power_factor_over_relaxation_time_1e10_W_per_m_K2_s": {"300 K": 15, "600 K": 40, "900 K": 57}, "doping_at_that_power_factor_per_cm3": {"300 K": 4e+20, "600 K": 6e+20, "900 K": 8e+20}, "seebeck_coefficient_at_that_power_factor_microvolt_per_K": {"300 K": 110, "600 K": 146, "900 K": 168}, "gap_of_these_bands_eV": 0.43}, "structure": {"cell": {"a": 7.574, "b": 10.689, "c": 7.505}, "sites": [["Ba", "4c", 0.0147, 0.25, 0.0726], ["Ba", "8d", 0.2161, 0.0378, 0.7153], ["Si", "4c", 0.4698, 0.25, 0.9904], ["O", "4a", 0, 0, 0]], "relaxed_in": "r²SCAN+rVV10", "starting_structure": "a calculated one from the Materials Project"}, "ground_state": {"method": "r²SCAN+rVV10", "program": "dft", "energy_above_hull_meV_per_atom": 0, "magnetic_order": "none"}, "notes_on_the_results": {"notes": ["The undoped crystal's own electrons and holes change the coefficient by 10 μV/K or more up to 10¹⁹ per cm³ at 600 K and up to 10²⁰ at 900 K, and the second set's often at heavier doping and lower temperature too. Those values hang on the gap, and on giving electrons and holes the same relaxation time. r²SCAN usually makes a gap too narrow.", "The bands have a gap of 0.43 eV, against a gap of 0.44 eV without spin–orbit coupling.", "Within 0.3 eV of their top, the valence bands have maxima at Γ (one valley), at Γ (one valley, 0.02 eV lower), at Γ (one valley, shared by 2 bands, 0.07 eV lower), at Γ (one valley, 0.13 eV lower) and further off at other points. Valleys with a barrier of under 15 meV between them count as one. Where two bands cross, the interpolation can make the crossing look like a valley.", "The sums count the calculated bands' states within 1.2 eV of the band edges, with BoltzTraP2's limit on the Fermi function's argument (fd._FD_XMAX) set to 60. For the second set, our script finds the mean squared velocity at each energy in bins of 0.005 meV, on up to eight randomly shifted k-meshes.", "BoltzTraP2 interpolated the bands from 393 k-points that symmetry leaves distinct, and misses further points near the edges by about 1 meV. The crystal's lattice planes lie up to 10.7 Å apart, so each k-point near a band edge was put on a line of 12 across the zone, at right angles to those planes. As a check, the sums were repeated with lines of half as many, and with a Fourier series that is smoother from one line to the next, each time with other random shifts. That changes the given tables of Seebeck coefficients and conductivities by 5% or less, with a coefficient's size taken as at least 86 μV/K and at most 500. Any that it changes by over 5%, or doesn't give, is null, as is an axis's coefficient wherever its conductivity is. So is any mass or power factor that rests on one, or itself changes by over 10%, or whose best doping isn't settled. A Seebeck mass is also null where the coefficient is under 10 μV/K in size.", "The remaining notes are on the crystal's structure and ground state.", "In r²SCAN+rVV10, a gap as narrow as this crystal's is often half the real one, or less."]}, "run_times": {"this_property": ["r²SCAN single point, 2 runs (20 atoms): 16 s (3×3×3 k-mesh) and 29 s (72 k-points) on 4 vCPUs (AMD EPYC).", "r²SCAN single point with band energies (20 atoms, 36 k-points, bands at 72 k-points): 24 s on 16 vCPUs (AMD EPYC).", "r²SCAN single point with band energies, 2 runs (20 atoms, 36 k-points): 28 s (bands at 4 k-points) and 31 s (bands at 7 k-points) on 4 vCPUs (AMD EPYC).", "r²SCAN+SOC single point with band energies, 5 runs (20 atoms, 36 k-points): from 29 s (bands at 6 k-points) to 2.8 min (bands at 132 k-points) on 16 vCPUs, summing to 7.5 min.", "BoltzTraP2, band interpolation and Boltzmann transport, 3 runs (20 atoms, 22 bands): from 34 s (317 irreducible k-points) to 44 s (393 irreducible k-points) on 4 vCPUs (AMD EPYC), summing to 1.9 min.", "BoltzTraP2, band interpolation and search for valleys (20 atoms, 22 bands, 202 irreducible k-points): 6 s on 4 vCPUs (AMD EPYC).", "Together these used 2.3 vCPU-hours."]}}